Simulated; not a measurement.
{"formula": "BaCaPt2As2", "space_group": "P-3m1", "property": "optical response and colour of a metal", "method": {"name": "r²SCAN", "program": "dft", "known_error": "In our tests on 21 metals, its reflectance near 633 nm missed the measured one by 4 percentage points in the median, but by 19 to 28 in copper, TiN and AuAl₂, and in an earlier test by 38 in VN."}, "notes": ["The spectrum is that of independent particles, without local fields or spin–orbit coupling. The free electrons' damping isn't calculated, but taken as 0.1 eV. The transitions between bands are smeared by 0.1 eV, and their lifetimes, which would smooth peaks and dips, are left out.", "The lowest plasmon is taken as the first energy at which ε₁ rises through zero with an ε₂ under 2, or under 5 if that zero is sharp. The strongest peak of energy loss can lie far higher."], "structure": {"cell": {"a": 4.265, "c": 9.01}, "sites": [["Ba", "1a", 0, 0, 0], ["Ca", "1b", 0, 0, 0.5], ["Pt", "2d", "1/3", "2/3", 0.2754], ["As", "2d", "1/3", "2/3", 0.7331]], "relaxed_in": "r²SCAN", "starting_structure": "a calculated one from the Alexandria database"}, "values": {"unscreened_plasma_energy_of_free_electrons_eV": 4.72, "least_unscreened_plasma_energy_over_polarisations_eV": 1.76, "polarisation_of_plasmon_and_onset": "across c", "lowest_plasmon_eV": 3.26, "interband_onset_eV": null, "width_of_clear_window_above_plasmon_eV": 0.0, "reflectance_percent": {"450 nm": 35, "550 nm": 42, "633 nm": 58, "650 nm": 59}, "permittivity_at_633_nm": {"ε1": -4.9, "ε2": 6.3}, "dip_in_reflectance": {"wavelength_nm": 510, "reflectance_percent": 30}, "interband_ε2": {"0.5 eV": 7.0, "0.75 eV": 2.0, "1 eV": 5.8, "1.25 eV": 22, "1.5 eV": 20, "2 eV": 5.4, "3 eV": 6.0, "5 eV": 6.7}, "plasmonic_quality_−ε1/ε2_at_633_nm": 0.78, "colour_CIELAB": {"L*": 72, "a*": 14, "b*": 12, "C*": 19}, "sunlight_absorbed_by_an_opaque_piece_percent": 50, "daylight_through_a_10_nm_film_percent": 54, "width_of_hyperbolic_range_eV": 0.3, "absorption_of_a_small_sphere_in_water_um2_per_um3": {"400 to 700 nm": 26, "700 to 1350 nm": 5.0}, "mean_interband_ε2_from_800_to_2500_nm": 11}, "ground_state": {"method": "r²SCAN", "program": "dft", "energy_above_hull_meV_per_atom": 27, "magnetic_order": "none"}, "notes_on_the_results": {"notes": ["A reflectance is a flat surface's at normal incidence, and the colour is that of its mirror reflection in daylight. They and ε are means over polarisations. The film is free-standing, and the sunlight is AM1.5G. The sphere is far smaller than the wavelength, and a value for a range is a mean over photon energy. The dip is the lowest clear local minimum from 390 to 750 nm, and its place is only rough.", "The crystal is so anisotropic that the film is calculated from the whole tensor of ε, and not from its mean. The film's value is the daylight that passes through flat grains which are much wider than the wavelength, averaged over all their orientations, for unpolarised light that falls face on. A single crystal 10 nm thick would pass 49 to 58%, depending on its orientation. A film whose grains are far smaller than its thickness would pass 54%, by Bruggeman's effective medium. We haven't tested either model of the grains against a measured film, and grains of a size between them can give a value outside both.", "The free electrons' plasma energy is 4.72 eV (5.6 across c and 1.8 along c). The plasmon is given for light polarised across c, where the crystal conducts best. That polarisation's ε₁ first rises through zero at 1.04 eV, but with an ε₂ of 13 that is too damped to count as a plasmon. The lowest zero that is sharp, or has little loss, is the plasmon at 3.26 eV. By axis, the lowest plasmons are: 3.26 eV (a zero at 1.04 eV is too damped) across c and 0.64 eV along c.", "Up to 8 eV, the mean ε₂ of the transitions between bands has local peaks of 24 at 1.4 eV, 6.9 at 2.6 eV and 8.2 at 4.1 eV. For light polarised across c, the ε₂ of the transitions between bands is already over 1 at 0.3 eV, the lowest energy that is looked at, so no onset is given. It is over 1 at the plasmon, so no clear window, in which it would stay under 1, opens there.", "At 633 nm, by axis, ε is −10 + 6.6i across c and 6.0 + 5.6i along c. Depending on the polarisation, it reflects 74% across c and 27% along c, a contrast of 47 points.", "Between 0.5 and 5 eV, a small sphere of it in water absorbs with its most prominent peak at 3.16 eV, where its cross-section for each volume is 45 μm² per μm³ and ε is −1.3 + 4.3i for the polarisation that absorbs most. The sphere's plasmon needs ε₁ near −3.5 and a small ε₂.", "From 1.91 eV to 2.21 eV the crystal is hyperbolic: ε₁ is negative for one polarisation and positive for another, and in both larger in size than ε₂. The loss matters least at 2.14 eV, where ε is −5.7 + 4.3i across c and 6.3 + 4.7i along c. Its lower end is set by the positive ε₁, and just beyond it ε is 6.0 + 6.0i along c. Its upper end is set by the negative ε₁, and just beyond it ε is −3.9 + 4.0i across c. The next widest such range is from 0.69 to 0.94 eV."]}, "run_times": {"this_property": ["r²SCAN single point with independent-particle optics (6 atoms, 500 k-points, 105 bands, k·p interpolation between the k-points): 84 s on 4 vCPUs (Intel Xeon)."]}}